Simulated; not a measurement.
{"formula": "Cs2NaAlBr6", "space_group": "P-3m1", "property": "band gap", "method": {"name": "HSE06, without phonons or spin–orbit coupling, but for the values that name the coupling", "program": "dft"}, "values": {"band_gap_eV": 4.42, "gap_type": "direct", "valence_top_at": "Γ", "conduction_bottom_at": "Γ", "least_direct_gap_eV": 4.42, "band_gap_with_spin_orbit_eV": 4.39}, "structure": {"cell": {"a": 7.492, "c": 6.697}, "sites": [["Cs", "2d", "1/3", "2/3", 0.2563], ["Na", "1a", 0, 0, 0], ["Al", "1b", 0, 0, 0.5], ["Br", "6i", 0.1606, 0.8394, 0.7143]], "relaxed_in": "r²SCAN+rVV10", "starting_structure": "a calculated one from the Alexandria database"}, "ground_state": {"method": "r²SCAN+rVV10", "program": "dft", "energy_above_hull_meV_per_atom": 26, "band_gap_eV": 3.82, "magnetic_order": "none"}, "notes_on_the_results": {"notes": ["The gap with spin–orbit coupling is HSE06's, less the 0.03 eV that the coupling takes from the gap in r²SCAN on this structure."], "on_the_method": {"known_error": "In our tests on ten ionic halides to which it gave 4 to 6 eV, HSE06 was 1.1 to 2.6 eV narrower than the measured band gap."}}, "run_times": {"this_property": ["HSE06 single point with band energies (10 atoms, 18 k-points, bands at 2 k-points): 18 s on 16 vCPUs (Intel Xeon).", "r²SCAN single point, 2 runs (10 atoms): 7 s (36 k-points) and 19 s (150 k-points) on 4 vCPUs (Intel Xeon).", "r²SCAN single point with band energies, 2 runs (10 atoms, 36 k-points): 12 s (bands at 39 k-points) and 13 s (bands at 3 k-points) on 4 vCPUs (Intel Xeon).", "r²SCAN+SOC single point with band energies (10 atoms, 36 k-points, with a search for the band edges over many further k-points): 10 s on 16 vCPUs (Intel Xeon).", "Together these used 11 vCPU-minutes.", "Of these, the runs added for a study of the band edges with spin–orbit coupling (methods run: r²SCAN, r²SCAN+SOC) used 6.1 vCPU-minutes.", "A calculation may also rest on runs that weren't added for it."]}}